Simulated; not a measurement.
{"material": "amorphous Al₅₉Hf₄₁ oxynitride with 18% N", "family": "amorphous high-κ oxides", "design": {"base": "Al", "second": "Hf", "second_percent": 41, "third": null, "third_percent": 0, "fourth": null, "fourth_percent": 0, "nitrogen": 18}, "nominal_atomic_percent": {"Al": 23.01, "Hf": 15.99, "N": 10.98, "O": 50.02}, "method": "One cell of this glass, which learned potentials quenched from the melt and DFT then relaxed. One cell's values scatter about the glass's. Springs kept the hot anions from pairing. So fast a quench leaves more disorder than a real glass has, and the composition may really crystallise or unmix. VASP then calculated the cells in r²SCAN+rVV10 at one k-point, without spin. A cell counts as relaxed if no force is over 0.15 eV/Å. A learned potential proposes how the ions follow a strain or a field, and directions in which it slides are pinned. That can leave one cell's modulus a fifth too high. The moduli are Voigt's averages, an upper bound. Neighbours are counted within 1.32 times the cation's usual distance to its three nearest anions, and their means are over the cations. The mean bond length averages each kind of bond's median. The formation energy is from the elements' crystals and molecules, whose runs had their own cutoff and k-meshes, with no correction. The electrons' responses are plain r²SCAN's. The spectrum is of independent electrons on a finer mesh, with the empty bands raised by HSE06's shift. Tauc's line is fitted where α is 30,000 to 200,000 per cm, and no gap is given where it ends well below the cells' lowest transitions. The index is at 633 nm, from ε∞ in a finite field, with that spectrum's dispersion.", "check_against_measurements": {"summary": "Against measurements on dense films and bulk glasses of oxides and oxynitrides, this method's mean error, and its root-mean-square error in a change, were: density 1% low and 5% (45 cases); Young's modulus 18% low and 21% (29 cases); index 1% high and 3% (34 cases); dielectric constant κ 3% low and 37% (76 cases); Tauc gap 13% low and 23% (31 cases, and 1 with no value). Over amorphous materials of all sorts, they were 1% high and 2% for 50 bond lengths, and 1% high and 13% for 53 coordination numbers. No formation energy or thermal conductivity was compared.", "properties": {"density": {"bar": "met", "least_change_taken_as_resolved": "12%"}, "Young's modulus": {"bar": "missed, with an error in a change of 21% (23% among films), against a bar of 11% and 64% for predicting no change", "least_change_taken_as_resolved": "26%"}, "refractive index": {"bar": "missed, with an error in a change of 4.1% among films, against a bar of 3.5% and 19% for predicting no change", "least_change_taken_as_resolved": "7%"}, "dielectric constant κ": {"bar": "missed, with an error in a change of 37% (45% among films), against a bar of 15% and 90% for predicting no change", "least_change_taken_as_resolved": "57%"}, "Tauc gap": {"bar": "missed, with an error in a change of 23%, against a bar of 9% and 39% for predicting no change", "least_change_taken_as_resolved": "26%"}, "mean bond length": {"bar": "missed, with an error in a change of 2.7% among films, against a bar of 2% and 22% for predicting no change", "least_change_taken_as_resolved": "4%"}, "mean coordination number": {"bar": "missed, with an error in a change of 13% (15% among films), against a bar of 10% and 69% for predicting no change", "least_change_taken_as_resolved": "17%"}}}, "atoms_in_the_cell": {"Al": 23, "Hf": 16, "N": 11, "O": 50}, "density_g_per_cm3": 6.244, "youngs_modulus_gpa": 169.702, "mean_coordination": 5.128, "mean_bond_length_angstrom": 1.964, "formation_energy_ev_per_atom": -3.046, "static_dielectric_constant": 12.327, "refractive_index": 1.973, "tauc_gap_ev": 4.229, "bulk_modulus_gpa": 143.219, "shear_modulus_gpa": 65.144, "electronic_dielectric_constant": 3.768, "hse06_gap_between_levels_at_gamma_ev": 4.274, "failures": [], "structure_from_the_learned_potential": {"cubic_cell_side_angstrom": 10.575, "positions_angstrom": {"Al": [[5.36, 9.827, 9.071], [4.489, 6.648, 0.515], [0.81, 10.291, 0.938], [2.996, 9.812, 7.27], [5.785, 5.599, 2.769], [10.346, 5.093, 4.543], [3.763, 9.246, 1.335], [1.527, 1.504, 8.907], [0.4, 9.107, 8.602], [5.493, 0.695, 2.761], [8.691, 6.219, 2.668], [9.4, 9.408, 2.505], [2.966, 4.129, 2.438], [8.153, 3.381, 2.502], [6.716, 0.956, 0.472], [3.344, 1.618, 0.605], [3.95, 6.51, 7.742], [8.326, 9.56, 9.145], [9.373, 1.692, 0.359], [1.661, 6.384, 9.459], [4.817, 3.619, 5.252], [6.481, 6.543, 5.421], [9.684, 7.519, 0.306]], "Hf": [[9.867, 1.104, 6.847], [3.365, 1.52, 4.601], [7.118, 6.841, 8.453], [9.828, 4.043, 7.969], [1.548, 7.053, 6.146], [4.024, 8.789, 4.919], [6.573, 8.593, 2.928], [8.758, 8.906, 5.918], [1.956, 3.871, 5.995], [1.515, 7.071, 2.622], [7.198, 4.278, 10.329], [7.206, 1.903, 5.399], [1.17, 9.657, 4.395], [10.484, 1.89, 3.443], [4.845, 2.146, 8.144], [0.183, 4.536, 0.637]], "N": [[3.51, 2.538, 6.473], [0.671, 2.465, 7.592], [0.139, 8.479, 5.732], [0.638, 9.025, 2.452], [5.427, 1.752, 4.263], [4.599, 9.67, 3.004], [3.211, 3.597, 4.194], [3.37, 8.043, 6.905], [2.423, 7.895, 4.259], [9.512, 9.881, 7.808], [2.82, 10.347, 5.536]], "O": [[0.044, 9.112, 10.361], [5.6, 6.292, 7.127], [6.752, 8.944, 8.495], [8.331, 2.104, 3.735], [9.831, 0.474, 1.838], [9.921, 3.013, 1.788], [1.671, 10.341, 8.303], [4.994, 1.437, 1.239], [7.782, 0.222, 6.119], [1.01, 7.486, 8.264], [10.267, 0.53, 4.999], [8.866, 4.63, 3.597], [1.457, 5.038, 2.127], [2.607, 10.548, 0.879], [0.355, 3.325, 4.701], [4.734, 8.98, 10.446], [8.672, 7.788, 9.479], [5.939, 8.188, 4.914], [10.207, 6.624, 3.461], [3.08, 7.611, 1.355], [5.581, 5.143, 4.588], [2.461, 2.891, 1.323], [0.718, 6.685, 0.393], [2.716, 5.404, 7.104], [3.456, 6.399, 9.511], [8.136, 5.125, 8.637], [4.46, 0.02, 7.77], [8.375, 9.248, 3.935], [0.804, 4.811, 9.293], [6.096, 6.12, 10.071], [5.755, 3.447, 9.384], [4.273, 5.181, 1.819], [5.939, 0.861, 9.459], [6.01, 3.07, 6.557], [3.177, 1.921, 9.414], [6.92, 4.553, 1.887], [1.703, 1.02, 3.422], [8.593, 8.047, 1.677], [6.904, 10.467, 1.973], [9.092, 5.677, 0.925], [7.642, 2.404, 0.972], [0.499, 1.21, 10.345], [9.294, 3.286, 9.92], [7.897, 7.14, 6.425], [8.675, 2.701, 6.803], [10.395, 5.232, 6.441], [7.249, 6.645, 3.618], [1.525, 5.58, 4.738], [8.288, 0.334, 10.254], [5.649, 7.203, 1.851]]}}, "structure_relaxed_by_dft": {"cubic_cell_side_angstrom": 10.562, "positions_angstrom": {"Al": [[5.345, 9.808, 9.053], [4.484, 6.627, 0.517], [0.817, 10.274, 0.95], [2.984, 9.82, 7.26], [5.775, 5.589, 2.775], [10.337, 5.092, 4.512], [3.77, 9.222, 1.341], [1.519, 1.509, 8.9], [0.397, 9.1, 8.603], [5.522, 0.695, 2.763], [8.657, 6.198, 2.647], [9.367, 9.406, 2.502], [2.963, 4.111, 2.428], [8.138, 3.373, 2.5], [6.716, 0.954, 0.464], [3.355, 1.597, 0.597], [3.938, 6.511, 7.739], [8.302, 9.54, 9.133], [9.369, 1.687, 0.362], [1.649, 6.382, 9.448], [4.806, 3.601, 5.251], [6.482, 6.517, 5.427], [9.669, 7.518, 0.309]], "Hf": [[9.835, 1.105, 6.855], [3.368, 1.517, 4.555], [7.105, 6.822, 8.449], [9.82, 4.055, 7.946], [1.517, 7.049, 6.139], [4.019, 8.782, 4.938], [6.57, 8.577, 2.931], [8.723, 8.895, 5.926], [1.958, 3.88, 5.974], [1.513, 7.044, 2.645], [7.211, 4.269, 10.32], [7.212, 1.942, 5.402], [1.164, 9.659, 4.39], [10.463, 1.896, 3.435], [4.835, 2.135, 8.141], [0.178, 4.53, 0.622]], "N": [[3.508, 2.536, 6.441], [0.674, 2.466, 7.569], [0.114, 8.479, 5.728], [0.624, 9.005, 2.455], [5.439, 1.765, 4.252], [4.605, 9.663, 3.01], [3.217, 3.6, 4.185], [3.36, 8.052, 6.916], [2.4, 7.915, 4.275], [9.493, 9.864, 7.8], [2.823, 10.353, 5.523]], "O": [[0.05, 9.101, 10.357], [5.585, 6.282, 7.123], [6.736, 8.926, 8.465], [8.325, 2.095, 3.73], [9.826, 0.479, 1.841], [9.897, 3.024, 1.779], [1.66, 10.336, 8.296], [5.004, 1.416, 1.236], [7.777, 0.255, 6.13], [0.989, 7.48, 8.258], [10.257, 0.549, 5.006], [8.84, 4.619, 3.601], [1.46, 5.015, 2.098], [2.615, 10.519, 0.877], [0.367, 3.339, 4.67], [4.743, 8.959, 10.44], [8.656, 7.774, 9.469], [5.94, 8.162, 4.918], [10.185, 6.599, 3.414], [3.079, 7.591, 1.375], [5.585, 5.12, 4.591], [2.472, 2.851, 1.341], [0.699, 6.668, 0.394], [2.705, 5.414, 7.085], [3.441, 6.389, 9.507], [8.142, 5.123, 8.63], [4.453, 0.032, 7.757], [8.364, 9.236, 3.942], [0.805, 4.807, 9.269], [6.081, 6.106, 10.064], [5.765, 3.422, 9.391], [4.267, 5.169, 1.821], [5.936, 0.849, 9.447], [5.995, 3.067, 6.568], [3.171, 1.927, 9.403], [6.912, 4.55, 1.887], [1.685, 1.007, 3.412], [8.574, 8.031, 1.679], [6.922, 10.443, 1.964], [9.057, 5.655, 0.905], [7.639, 2.403, 0.969], [0.501, 1.215, 10.342], [9.286, 3.269, 9.888], [7.897, 7.109, 6.43], [8.677, 2.743, 6.778], [10.438, 5.244, 6.419], [7.238, 6.631, 3.618], [1.528, 5.606, 4.675], [8.288, 0.338, 10.234], [5.639, 7.19, 1.858]]}}, "run_times": ["melt and quench on the learned potential PET-MAD-S 1.6 (with VASP's single points, to correct its pressure), 6 runs (100 atoms): 4,144 to 9,706 s each on 4 vCPUs (AMD EPYC, Intel Xeon).", "r²SCAN+rVV10 relaxation in VASP, 6 runs (100 atoms): 305 to 463 s each on 16 vCPUs (AMD EPYC, Intel Xeon).", "r²SCAN response to a field in VASP, 4 runs (100 atoms): 671 to 2,299 s each on 16 vCPUs (AMD EPYC, Intel Xeon).", "r²SCAN+rVV10 force constants in VASP, 4 runs (100 atoms): 532 to 714 s each on 16 vCPUs (AMD EPYC).", "r²SCAN+rVV10 elastic constants in VASP, 6 runs (100 atoms): 747 to 1,820 s each on 16 vCPUs (AMD EPYC, Intel Xeon).", "HSE06 levels in VASP, 4 runs (100 atoms): 131 to 204 s each on 16 vCPUs (AMD EPYC, Intel Xeon).", "r²SCAN optical spectrum in VASP, 4 runs (100 atoms): 513 to 610 s each on 16 vCPUs (AMD EPYC, Intel Xeon)."]}